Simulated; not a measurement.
{"material": "Ta₂Si on 4H-SiC(000-1)", "family": "contacts to silicon carbide", "design": {"semiconductor": "4H-SiC", "face": "(000-1)", "contact": "Ta2Si"}, "name": "Ta₂Si on 4H-SiC(000-1)", "semiconductor": "4H-SiC", "semiconductor_face": "(000-1)", "contact": "Ta2Si", "contact_structure": "CuAl₂ type", "contact_space_group": "I4/mcm", "spin": "none, so any magnetic order is left out", "terminating_element": null, "segregated_element": null, "method": "Periodic cells of alternating semiconductor and contact, each with two interfaces and its own orientation of the contact, which takes the strain. The learned potential PET-MAD chose each cell's endings and arrangement. Our DFT code then relaxed all but the semiconductor's middle in r²SCAN (PAW, 480 eV). A barrier joins r²SCAN's Fermi level to the bulk's HSE06 band edges through the electrostatic potential in that middle, with spin–orbit coupling in the valence edge. It is the named face's, and the interface energy is the mean of that face's and the opposite one's. The interface energy is against the bulk semiconductor and the strained contact, whose strain energy is the learned potential's, at the chemical potentials given, which are in the middle of any range that is left free, and against the pure element for any added atoms. That with no reservoir has each cell at the potentials that favour it least, of those that the two crystals allow. A relaxation has settled once its forces are under 0.12 eV/Å and the next step promises under 0.03 eV, or once they are under 0.35 eV/Å and two steps have gained under 0.03 eV.", "check_against_measurements": {"summary": "This method failed its comparison with measurements on such contacts. Against 8 published barriers of cleanly laid or reacted contacts on bare 6H-SiC, it was 0.39 eV off (root mean square), and 0.18 eV too high on average. Seven more, on oxygen-covered 3C-SiC, were 0.71 eV too low. Over all 15, the difference between two contacts was 0.51 eV off, which is worse than the 0.41 eV of predicting none, and had the right sign in only 12 of 23 pairs that differ by 0.2 eV or more. Most compounds, and interface energies, are unchecked. The calculated gaps are 0.11 to 0.14 eV under the measured ones in Hara's thesis (Kyoto University). So these values are this method's, and aren't known to be a real contact's.", "properties": {}}, "notes": ["on this polar face the barrier is rough, as the potential's slope in the semiconductor's middle is followed in a straight line to the face", "every interface is clean and at 0 K; the search lets the outer 3 to 4 Å of each crystal mix, which for a reactive metal can take up most or all of the contact, as that may be only 11 Å thick", "the search is short and can miss the lowest arrangement, and the barriers have no image lowering or band bending", "the k-mesh is shifted to leave out the zone's centre, so states at a band's very edge aren't sampled; a negative barrier means that the Fermi level lies in the band, and its size is rough", "VASP supplied the band edges' small steps from the k-mesh to the true extrema, and the spin–orbit shift", "the search could add or remove outer atoms, so the element that meets the contact needn't be the one that usually ends this face"], "electron_barrier_eV": 1.32, "hole_barrier_eV": 1.81, "hse06_band_gap_eV": 3.14, "interface_energy_J_per_m2": 2.13, "interface_energy_with_no_reservoir_J_per_m2": 2.26, "values_are": "means over the cells", "cells_without_a_result": 0, "barrier_standard_error_eV": 0.16, "barrier_standard_error_is": "from the 0.27 eV by which such a contact's cells usually scatter", "chemical_potentials_against_the_elements_eV": {"Si": -0.36, "C": -0.36, "Ta": -0.74}, "cells": [{"contact_face": "(110)", "contact_strains_percent": [5.8, 5.4], "area_angstrom2": 24.6, "formula": "C27Si33Ta12", "electron_barrier_eV": 1.35, "hole_barrier_eV": 1.79, "interface_energy_J_per_m2": 1.77, "rough_electron_barrier_at_the_opposite_face_eV": 0.69, "k_mesh": [6, 6, 1], "largest_force_eV_per_angstrom": 0.076, "relaxation_settled": true, "thickest_mixed_layer_angstrom": 0.0, "contact_atoms": 18, "contact_atoms_over_3.6_angstrom_from_the_semiconductors": 11, "structure_from_the_learned_potential": {"lattice_angstrom": [[4.614, 2.664, 0.0], [-4.614, 2.664, 0.0], [0.683, 2.151, 35.269]], "species": ["Ta", "Ta", "Ta", "Si", "Si", "Ta", "Si", "Si", "Si", "C", "C", "C", "Si", "Si", "Si", "C", "C", "C", "Si", "Si", "Si", "C", "C", "C", "Si", "Si", "Si", "C", "C", "C", "Si", "Si", "Si", "C", "C", "C", "Si", "Si", "Si", "C", "C", "C", "Si", "Si", "Si", "C", "C", "C", "Si", "Si", "Si", "C", "C", "C", "Si", "Si", "Si", "C", "C", "C", "Ta", "Ta", "Ta", "Si", "Si", "Ta", "Ta", "Ta", "Ta", "Si", "Si", "Ta"], "cartesian_positions_angstrom": [[-0.67, 4.887, -14.873], [0.82, 2.316, -14.873], [-2.202, 2.287, -13.518], [0.071, 0.892, -12.751], [2.34, 2.288, -12.748], [0.034, 3.577, -12.306], [-1.602, 2.628, -10.462], [0.002, 0.064, -10.347], [1.593, 2.636, -10.351], [-0.009, 3.549, -9.837], [-1.537, 0.902, -9.729], [-3.064, 3.548, -9.73], [-0.005, 3.551, -7.905], [-1.538, 0.896, -7.85], [-3.071, 3.552, -7.85], [0.002, 1.786, -7.257], [-1.53, 4.44, -7.256], [1.527, 4.436, -7.256], [0.001, 1.783, -5.352], [1.533, 4.438, -5.352], [-1.533, 4.439, -5.351], [1.538, 0.889, -4.729], [-1.537, 0.89, -4.729], [-0.0, 3.553, -4.719], [1.538, 0.888, -2.832], [-1.538, 0.888, -2.832], [0.0, 3.552, -2.832], [-1.538, 2.664, -2.209], [0.0, 0.0, -2.209], [1.538, 2.664, -2.209], [-1.538, 2.664, -0.315], [0.0, 0.0, -0.315], [1.538, 2.664, -0.315], [1.538, 0.888, 0.315], [-1.538, 0.888, 0.315], [0.0, 3.552, 0.315], [1.538, 0.888, 2.203], [-1.538, 0.888, 2.203], [0.0, 3.552, 2.203], [0.0, 1.776, 2.826], [1.538, 4.44, 2.826], [-1.538, 4.44, 2.826], [-0.0, 1.775, 4.718], [1.538, 4.439, 4.718], [-1.538, 4.439, 4.72], [1.536, 0.886, 5.355], [-1.538, 0.888, 5.355], [0.001, 3.55, 5.355], [1.535, 0.884, 7.236], [0.003, 3.546, 7.236], [-1.54, 0.889, 7.236], [4.604, 2.656, 7.862], [1.546, 2.655, 7.863], [-1.538, 2.672, 7.862], [-0.049, 5.297, 9.753], [-1.537, 2.715, 9.756], [1.584, 2.636, 9.757], [-1.541, 0.941, 10.392], [-3.12, 3.523, 10.394], [0.046, 3.519, 10.396], [-0.002, 1.725, 11.995], [-3.112, 1.795, 11.996], [-1.556, 4.417, 13.329], [0.76, 3.092, 14.066], [-1.548, 1.762, 14.067], [-3.851, 3.092, 14.743], [2.349, 3.007, 16.156], [-0.82, 3.178, 16.16], [-3.852, 3.091, 17.562], [-1.547, 1.76, 18.27], [0.762, 3.09, 18.272], [-1.54, 4.424, 18.998]]}, "structure_relaxed_in_r2scan": {"lattice_angstrom": [[4.614, 2.664, 0.0], [-4.614, 2.664, 0.0], [0.665, 2.146, 35.247]], "species": ["Ta", "Ta", "Ta", "Si", "Si", "Ta", "Si", "Si", "Si", "C", "C", "C", "Si", "Si", "Si", "C", "C", "C", "Si", "Si", "Si", "C", "C", "C", "Si", "Si", "Si", "C", "C", "C", "Si", "Si", "Si", "C", "C", "C", "Si", "Si", "Si", "C", "C", "C", "Si", "Si", "Si", "C", "C", "C", "Si", "Si", "Si", "C", "C", "C", "Si", "Si", "Si", "C", "C", "C", "Ta", "Ta", "Ta", "Si", "Si", "Ta", "Ta", "Ta", "Ta", "Si", "Si", "Ta"], "cartesian_positions_angstrom": [[-0.654, 4.893, -14.903], [0.838, 2.292, -14.891], [-2.187, 2.311, -13.508], [0.059, 0.891, -12.767], [2.355, 2.307, -12.77], [0.015, 3.559, -12.26], [-1.619, 2.619, -10.451], [-0.008, 0.072, -10.367], [1.594, 2.622, -10.369], [-0.006, 3.55, -9.84], [-1.546, 0.895, -9.722], [-3.075, 3.544, -9.722], [-0.004, 3.551, -7.904], [-1.539, 0.894, -7.851], [-3.072, 3.549, -7.851], [0.001, 1.785, -7.252], [-1.53, 4.438, -7.252], [1.528, 4.435, -7.25], [-0.0, 1.782, -5.352], [1.532, 4.436, -5.35], [-1.534, 4.437, -5.351], [1.537, 0.888, -4.728], [-1.538, 0.888, -4.728], [-0.001, 3.552, -4.72], [1.538, 0.888, -2.832], [-1.538, 0.888, -2.832], [0.0, 3.552, -2.832], [-1.538, 2.664, -2.209], [0.0, 0.0, -2.209], [1.538, 2.664, -2.209], [-1.538, 2.664, -0.315], [0.0, 0.0, -0.315], [1.538, 2.664, -0.315], [1.538, 0.888, 0.315], [-1.538, 0.888, 0.315], [0.0, 3.552, 0.315], [1.538, 0.888, 2.203], [-1.538, 0.888, 2.203], [0.0, 3.552, 2.203], [0.0, 1.776, 2.826], [1.538, 4.44, 2.826], [-1.538, 4.44, 2.826], [-0.001, 1.775, 4.722], [1.537, 4.438, 4.722], [-1.539, 4.438, 4.725], [1.534, 0.885, 5.353], [-1.539, 0.89, 5.352], [0.002, 3.549, 5.352], [1.535, 0.884, 7.244], [0.0, 3.548, 7.243], [-1.54, 0.888, 7.243], [4.601, 2.655, 7.86], [1.547, 2.656, 7.864], [-1.539, 2.673, 7.864], [-0.042, 5.3, 9.758], [-1.537, 2.702, 9.764], [1.575, 2.641, 9.764], [-1.54, 0.942, 10.397], [-3.124, 3.52, 10.388], [0.048, 3.518, 10.396], [0.015, 1.733, 12.033], [-3.106, 1.796, 12.033], [-1.539, 4.432, 13.321], [0.769, 3.087, 14.086], [-1.551, 1.78, 14.08], [-3.868, 3.09, 14.748], [2.349, 3.037, 16.16], [-0.813, 3.162, 16.163], [-3.854, 3.093, 17.605], [-1.554, 1.763, 18.256], [0.763, 3.084, 18.248], [-1.543, 4.423, 18.936]]}}, {"contact_face": "(100)", "contact_strains_percent": [5.4, -0.2], "area_angstrom2": 32.8, "formula": "C30Si40Ta20", "electron_barrier_eV": 1.12, "hole_barrier_eV": 2.02, "interface_energy_J_per_m2": 2.35, "rough_electron_barrier_at_the_opposite_face_eV": 1.6, "k_mesh": [6, 4, 1], "largest_force_eV_per_angstrom": 0.101, "relaxation_settled": true, "thickest_mixed_layer_angstrom": 0.0, "contact_atoms": 28, "contact_atoms_over_3.6_angstrom_from_the_semiconductors": 18, "structure_from_the_learned_potential": {"lattice_angstrom": [[4.614, 2.664, 0.0], [-3.076, 5.327, 0.0], [-1.072, 2.536, 34.468]], "species": ["Ta", "Ta", "Si", "Si", "Ta", "Ta", "Ta", "Ta", "C", "C", "Si", "Si", "Si", "Si", "C", "C", "C", "C", "Si", "Si", "Si", "Si", "C", "C", "C", "C", "Si", "Si", "Si", "Si", "C", "C", "C", "C", "Si", "Si", "Si", "Si", "C", "C", "C", "C", "Si", "Si", "Si", "Si", "C", "C", "C", "C", "Si", "Si", "Si", "Si", "C", "C", "C", "C", "Si", "Si", "Si", "Si", "C", "C", "C", "C", "Si", "Si", "Si", "Si", "Ta", "Ta", "Ta", "Ta", "Si", "Si", "Ta", "Ta", "Ta", "Ta", "Si", "Si", "Ta", "Ta", "Ta", "Ta", "Si", "Si", "Ta", "Ta"], "cartesian_positions_angstrom": [[-2.483, 5.754, -13.152], [1.877, 3.519, -13.083], [-0.287, 4.681, -12.152], [1.994, 6.001, -12.118], [-0.302, 2.143, -11.096], [2.785, 1.796, -11.085], [-1.989, 4.866, -10.06], [1.516, 4.445, -10.081], [3.434, 3.316, -9.735], [-0.27, 3.556, -9.607], [3.198, 3.484, -7.905], [1.553, 0.956, -7.926], [1.512, 6.207, -7.904], [-0.047, 3.516, -7.81], [1.574, 4.392, -7.35], [-1.564, 4.463, -7.268], [0.009, 7.081, -7.214], [0.019, 1.772, -7.193], [-0.001, 7.095, -5.339], [0.005, 1.777, -5.328], [1.552, 4.437, -5.385], [-1.556, 4.46, -5.355], [1.542, 6.207, -4.735], [1.537, 0.89, -4.709], [3.074, 3.551, -4.727], [0.0, 3.569, -4.746], [1.538, 6.215, -2.832], [1.538, 0.888, -2.832], [3.076, 3.552, -2.832], [0.0, 3.552, -2.832], [3.076, 5.327, -2.209], [0.0, 5.327, -2.209], [0.0, 0.0, -2.209], [1.538, 2.664, -2.209], [3.076, 5.327, -0.315], [0.0, 5.327, -0.315], [0.0, 0.0, -0.315], [1.538, 2.664, -0.315], [1.538, 6.215, 0.315], [1.538, 0.888, 0.315], [3.076, 3.552, 0.315], [0.0, 3.552, 0.315], [1.538, 6.215, 2.203], [1.538, 0.888, 2.203], [3.076, 3.552, 2.203], [0.0, 3.552, 2.203], [0.0, 7.103, 2.826], [0.0, 1.776, 2.826], [1.538, 4.44, 2.826], [-1.538, 4.44, 2.826], [-0.01, 7.106, 4.72], [-0.001, 1.766, 4.72], [1.539, 4.45, 4.716], [-1.529, 4.434, 4.716], [1.539, 6.238, 5.349], [1.531, 0.872, 5.363], [3.06, 3.552, 5.362], [0.022, 3.541, 5.349], [0.046, 3.518, 7.23], [1.534, 6.269, 7.231], [3.038, 3.555, 7.248], [-1.552, 6.178, 7.25], [-1.527, 2.704, 7.792], [0.044, 5.313, 7.794], [4.547, 2.714, 7.929], [1.549, 2.578, 7.928], [-1.48, 2.899, 9.63], [0.237, 5.256, 9.632], [4.193, 3.016, 9.862], [1.627, 2.126, 9.864], [-1.544, 4.839, 11.303], [1.88, 4.236, 11.306], [0.082, 2.047, 12.111], [0.274, 7.043, 12.105], [0.149, 4.532, 13.25], [2.459, 5.862, 13.25], [2.368, 3.374, 14.181], [-2.048, 5.695, 14.183], [0.808, 6.08, 15.295], [-0.49, 2.995, 15.295], [1.693, 1.87, 16.258], [4.002, 3.207, 16.259], [-1.492, 4.729, 17.227], [1.807, 4.338, 17.226], [0.048, 2.069, 18.328], [0.268, 7.008, 18.316], [2.454, 5.866, 19.294], [0.16, 4.541, 19.297], [2.361, 3.396, 20.272], [-2.038, 5.671, 20.281]]}, "structure_relaxed_in_r2scan": {"lattice_angstrom": [[4.614, 2.664, 0.0], [-3.076, 5.327, 0.0], [-0.958, 2.399, 34.503]], "species": ["Ta", "Ta", "Si", "Si", "Ta", "Ta", "Ta", "Ta", "C", "C", "Si", "Si", "Si", "Si", "C", "C", "C", "C", "Si", "Si", "Si", "Si", "C", "C", "C", "C", "Si", "Si", "Si", "Si", "C", "C", "C", "C", "Si", "Si", "Si", "Si", "C", "C", "C", "C", "Si", "Si", "Si", "Si", "C", "C", "C", "C", "Si", "Si", "Si", "Si", "C", "C", "C", "C", "Si", "Si", "Si", "Si", "C", "C", "C", "C", "Si", "Si", "Si", "Si", "Ta", "Ta", "Ta", "Ta", "Si", "Si", "Ta", "Ta", "Ta", "Ta", "Si", "Si", "Ta", "Ta", "Ta", "Ta", "Si", "Si", "Ta", "Ta"], "cartesian_positions_angstrom": [[-2.614, 5.923, -13.239], [1.776, 3.666, -13.21], [-0.378, 4.838, -12.256], [1.87, 6.125, -12.228], [-0.408, 2.286, -11.128], [2.675, 1.943, -11.226], [-2.119, 5.021, -10.244], [1.427, 4.577, -10.143], [3.38, 3.425, -9.814], [-0.373, 3.722, -9.641], [3.164, 3.486, -7.943], [1.542, 0.862, -7.929], [1.565, 6.26, -7.903], [-0.058, 3.523, -7.82], [1.567, 4.406, -7.365], [-1.532, 4.436, -7.15], [0.002, 7.076, -7.256], [0.014, 1.758, -7.233], [-0.003, 7.094, -5.366], [0.005, 1.766, -5.353], [1.546, 4.431, -5.384], [-1.545, 4.443, -5.307], [1.533, 6.198, -4.722], [1.542, 0.891, -4.703], [3.077, 3.547, -4.731], [0.01, 3.547, -4.723], [1.538, 6.215, -2.832], [1.538, 0.888, -2.832], [3.076, 3.552, -2.832], [0.0, 3.552, -2.832], [3.076, 5.327, -2.209], [0.0, 5.327, -2.209], [0.0, 0.0, -2.209], [1.538, 2.664, -2.209], [3.076, 5.327, -0.315], [0.0, 5.327, -0.315], [0.0, 0.0, -0.315], [1.538, 2.664, -0.315], [1.538, 6.215, 0.315], [1.538, 0.888, 0.315], [3.076, 3.552, 0.315], [0.0, 3.552, 0.315], [1.538, 6.215, 2.203], [1.538, 0.888, 2.203], [3.076, 3.552, 2.203], [0.0, 3.552, 2.203], [0.0, 7.103, 2.826], [0.0, 1.776, 2.826], [1.538, 4.44, 2.826], [-1.538, 4.44, 2.826], [-0.007, 7.108, 4.723], [0.0, 1.766, 4.722], [1.539, 4.448, 4.718], [-1.529, 4.436, 4.718], [1.542, 6.237, 5.348], [1.534, 0.874, 5.359], [3.061, 3.555, 5.359], [0.021, 3.543, 5.348], [0.045, 3.526, 7.234], [1.54, 6.268, 7.234], [3.046, 3.556, 7.253], [-1.548, 6.187, 7.252], [-1.522, 2.704, 7.803], [0.045, 5.321, 7.802], [4.556, 2.714, 7.93], [1.551, 2.588, 7.931], [-1.47, 2.864, 9.651], [0.208, 5.286, 9.648], [4.181, 3.021, 9.872], [1.633, 2.11, 9.873], [-1.541, 4.826, 11.322], [1.868, 4.243, 11.324], [0.083, 2.045, 12.078], [0.276, 7.042, 12.081], [0.151, 4.533, 13.25], [2.462, 5.859, 13.248], [2.365, 3.382, 14.191], [-2.042, 5.689, 14.191], [0.799, 6.093, 15.276], [-0.481, 2.978, 15.277], [1.696, 1.875, 16.231], [4.014, 3.202, 16.229], [-1.495, 4.764, 17.208], [1.838, 4.315, 17.197], [0.04, 2.088, 18.273], [0.292, 6.986, 18.259], [2.463, 5.861, 19.234], [0.172, 4.546, 19.238], [2.336, 3.405, 20.206], [-2.01, 5.645, 20.221]]}}, {"contact_face": "(112)", "contact_strains_percent": [5.8, 5.7], "area_angstrom2": 49.2, "formula": "C48Si66Ta23", "electron_barrier_eV": 1.5, "hole_barrier_eV": 1.63, "interface_energy_J_per_m2": 2.27, "rough_electron_barrier_at_the_opposite_face_eV": 1.15, "k_mesh": [6, 4, 1], "largest_force_eV_per_angstrom": 0.08, "relaxation_settled": true, "thickest_mixed_layer_angstrom": 0.0, "contact_atoms": 35, "contact_atoms_over_3.6_angstrom_from_the_semiconductors": 21, "structure_from_the_learned_potential": {"lattice_angstrom": [[4.614, 2.664, 0.0], [-4.614, 7.991, 0.0], [-0.749, 3.488, 34.41]], "species": ["Ta", "Ta", "Si", "Si", "Ta", "Ta", "Si", "Si", "Si", "Ta", "Ta", "Si", "Si", "Si", "Si", "Si", "Si", "C", "C", "C", "C", "C", "C", "Si", "Si", "Si", "Si", "Si", "Si", "C", "C", "C", "C", "C", "C", "Si", "Si", "Si", "Si", "Si", "Si", "C", "C", "C", "C", "C", "C", "Si", "Si", "Si", "Si", "Si", "Si", "C", "C", "C", "C", "C", "C", "Si", "Si", "Si", "Si", "Si", "Si", "C", "C", "C", "C", "C", "C", "Si", "Si", "Si", "Si", "Si", "Si", "C", "C", "C", "C", "C", "C", "Si", "Si", "Si", "Si", "Si", "Si", "C", "C", "C", "C", "C", "C", "Si", "Si", "Si", "Si", "Si", "Si", "C", "C", "C", "C", "C", "C", "Si", "Si", "Si", "Si", "Si", "Ta", "Si", "Si", "Ta", "Ta", "Ta", "Ta", "Si", "Si", "Ta", "Ta", "Ta", "Ta", "Si", "Si", "Ta", "Ta", "Ta", "Ta", "Si", "Si", "Ta", "Ta", "Ta", "Ta"], "cartesian_positions_angstrom": [[0.43, 5.589, -14.673], [1.954, 2.954, -14.66], [-2.26, 4.924, -14.641], [0.037, 0.95, -14.635], [0.002, 8.909, -14.095], [-1.353, 2.796, -13.193], [1.14, 7.063, -12.58], [3.588, 2.819, -12.574], [0.873, 4.133, -12.492], [-1.432, 6.237, -12.493], [1.6, 0.99, -12.49], [-1.518, 8.004, -10.466], [-1.526, 2.675, -10.461], [1.521, 2.737, -10.382], [0.061, 5.273, -10.374], [4.572, 2.676, -10.353], [1.524, 7.955, -10.354], [-1.527, 6.205, -9.851], [1.533, 0.9, -9.847], [0.0, 8.883, -9.79], [3.064, 3.583, -9.718], [1.558, 6.197, -9.716], [-0.02, 3.538, -9.68], [-1.53, 6.214, -7.908], [1.538, 0.9, -7.907], [-0.004, 8.88, -7.884], [3.07, 3.566, -7.849], [1.546, 6.209, -7.848], [-0.004, 3.55, -7.83], [-3.071, 7.108, -7.296], [-0.006, 7.106, -7.269], [-1.542, 9.765, -7.269], [-1.542, 4.455, -7.243], [0.008, 1.767, -7.242], [1.536, 4.442, -7.22], [-1.539, 9.766, -5.359], [0.004, 1.772, -5.347], [-0.003, 7.106, -5.359], [-3.072, 7.107, -5.37], [1.538, 4.442, -5.337], [-1.54, 4.448, -5.348], [0.003, 8.883, -4.735], [1.542, 0.885, -4.726], [1.535, 6.221, -4.722], [-1.539, 6.222, -4.726], [3.077, 3.548, -4.721], [-0.003, 3.551, -4.719], [0.0, 8.879, -2.832], [1.538, 0.888, -2.832], [1.538, 6.215, -2.832], [-1.538, 6.215, -2.832], [3.076, 3.552, -2.832], [0.0, 3.552, -2.832], [-3.076, 5.327, -2.209], [-1.538, 7.991, -2.209], [-1.538, 2.664, -2.209], [0.0, 5.327, -2.209], [0.0, 0.0, -2.209], [1.538, 2.664, -2.209], [-3.076, 5.327, -0.315], [-1.538, 7.991, -0.315], [-1.538, 2.664, -0.315], [0.0, 5.327, -0.315], [0.0, 0.0, -0.315], [1.538, 2.664, -0.315], [0.0, 8.879, 0.315], [1.538, 0.888, 0.315], [1.538, 6.215, 0.315], [-1.538, 6.215, 0.315], [3.076, 3.552, 0.315], [0.0, 3.552, 0.315], [0.0, 8.879, 2.203], [1.538, 0.888, 2.203], [1.538, 6.215, 2.203], [-1.538, 6.215, 2.203], [3.076, 3.552, 2.203], [0.0, 3.552, 2.203], [-1.538, 9.767, 2.826], [0.0, 1.776, 2.826], [0.0, 7.103, 2.826], [-3.076, 7.103, 2.826], [1.538, 4.44, 2.826], [-1.538, 4.44, 2.826], [-1.549, 9.766, 4.736], [0.002, 1.758, 4.734], [0.002, 7.117, 4.71], [-3.082, 7.113, 4.726], [1.535, 4.436, 4.719], [-1.523, 4.432, 4.703], [-0.005, 8.888, 5.37], [1.541, 0.884, 5.412], [1.546, 6.23, 5.327], [-1.537, 6.213, 5.307], [3.062, 3.551, 5.371], [0.005, 3.528, 5.35], [-1.542, 6.204, 7.161], [1.55, 6.255, 7.195], [0.037, 3.49, 7.244], [-0.008, 8.891, 7.268], [3.016, 3.545, 7.267], [1.555, 0.909, 7.357], [0.01, 5.304, 7.694], [-3.071, 5.359, 7.852], [3.061, 5.349, 7.861], [-0.029, 0.038, 7.889], [-1.497, 7.927, 7.882], [1.535, 2.66, 8.013], [0.31, 5.154, 9.472], [2.797, 5.172, 9.722], [4.272, 2.774, 9.734], [-1.334, 7.411, 9.733], [-3.0, 5.691, 9.748], [1.482, 2.972, 10.453], [-3.068, 8.384, 11.326], [-0.827, 4.3, 11.328], [1.12, 6.429, 11.418], [-0.406, 8.992, 11.48], [-0.836, 1.678, 12.006], [-1.907, 6.388, 12.84], [-4.25, 7.752, 13.476], [-1.915, 3.679, 13.484], [0.791, 4.318, 13.437], [2.246, 1.786, 13.467], [0.338, 7.703, 14.137], [-0.749, 1.741, 14.917], [-0.754, 9.71, 15.562], [1.53, 5.74, 15.557], [-2.649, 7.663, 15.542], [-1.174, 5.115, 15.54], [1.52, 3.051, 16.204], [0.427, 7.746, 17.019], [0.41, 5.044, 17.658], [-1.926, 9.084, 17.653], [-1.482, 3.021, 17.675], [-0.006, 0.467, 17.674], [-1.93, 6.381, 18.307], [1.608, 3.1, 19.118]]}, "structure_relaxed_in_r2scan": {"lattice_angstrom": [[4.614, 2.664, 0.0], [-4.614, 7.991, 0.0], [-0.723, 3.516, 34.4]], "species": ["Ta", "Ta", "Si", "Si", "Ta", "Ta", "Si", "Si", "Si", "Ta", "Ta", "Si", "Si", "Si", "Si", "Si", "Si", "C", "C", "C", "C", "C", "C", "Si", "Si", "Si", "Si", "Si", "Si", "C", "C", "C", "C", "C", "C", "Si", "Si", "Si", "Si", "Si", "Si", "C", "C", "C", "C", "C", "C", "Si", "Si", "Si", "Si", "Si", "Si", "C", "C", "C", "C", "C", "C", "Si", "Si", "Si", "Si", "Si", "Si", "C", "C", "C", "C", "C", "C", "Si", "Si", "Si", "Si", "Si", "Si", "C", "C", "C", "C", "C", "C", "Si", "Si", "Si", "Si", "Si", "Si", "C", "C", "C", "C", "C", "C", "Si", "Si", "Si", "Si", "Si", "Si", "C", "C", "C", "C", "C", "C", "Si", "Si", "Si", "Si", "Si", "Ta", "Si", "Si", "Ta", "Ta", "Ta", "Ta", "Si", "Si", "Ta", "Ta", "Ta", "Ta", "Si", "Si", "Ta", "Ta", "Ta", "Ta", "Si", "Si", "Ta", "Ta", "Ta", "Ta"], "cartesian_positions_angstrom": [[0.392, 5.557, -14.68], [1.902, 2.924, -14.671], [-2.292, 4.883, -14.592], [-0.014, 0.934, -14.586], [-0.014, 8.894, -14.153], [-1.362, 2.786, -13.206], [1.058, 7.012, -12.565], [3.504, 2.766, -12.56], [0.918, 4.146, -12.475], [-1.48, 6.152, -12.43], [1.503, 0.988, -12.427], [-1.519, 8.006, -10.504], [-1.497, 2.69, -10.464], [1.532, 2.765, -10.38], [0.088, 5.274, -10.37], [4.571, 2.665, -10.355], [1.514, 7.958, -10.354], [-1.521, 6.201, -9.854], [1.532, 0.91, -9.85], [-0.008, 8.878, -9.79], [3.081, 3.589, -9.714], [1.573, 6.208, -9.711], [-0.006, 3.549, -9.662], [-1.524, 6.21, -7.908], [1.539, 0.904, -7.908], [-0.006, 8.877, -7.889], [3.075, 3.572, -7.849], [1.554, 6.208, -7.848], [0.0, 3.552, -7.826], [-3.068, 7.108, -7.3], [-0.0, 7.104, -7.265], [-1.539, 9.768, -7.265], [-1.537, 4.455, -7.233], [0.012, 1.77, -7.233], [1.541, 4.443, -7.211], [-1.539, 9.765, -5.36], [0.007, 1.772, -5.345], [-0.003, 7.104, -5.36], [-3.071, 7.106, -5.374], [1.542, 4.442, -5.335], [-1.538, 4.448, -5.345], [0.005, 8.882, -4.736], [1.543, 0.884, -4.724], [1.536, 6.221, -4.719], [-1.539, 6.222, -4.724], [3.08, 3.548, -4.719], [-0.0, 3.552, -4.717], [0.0, 8.879, -2.832], [1.538, 0.888, -2.832], [1.538, 6.215, -2.832], [-1.538, 6.215, -2.832], [3.076, 3.552, -2.832], [0.0, 3.552, -2.832], [-3.076, 5.327, -2.209], [-1.538, 7.991, -2.209], [-1.538, 2.664, -2.209], [0.0, 5.327, -2.209], [0.0, 0.0, -2.209], [1.538, 2.664, -2.209], [-3.076, 5.327, -0.315], [-1.538, 7.991, -0.315], [-1.538, 2.664, -0.315], [0.0, 5.327, -0.315], [0.0, 0.0, -0.315], [1.538, 2.664, -0.315], [0.0, 8.879, 0.315], [1.538, 0.888, 0.315], [1.538, 6.215, 0.315], [-1.538, 6.215, 0.315], [3.076, 3.552, 0.315], [0.0, 3.552, 0.315], [0.0, 8.879, 2.203], [1.538, 0.888, 2.203], [1.538, 6.215, 2.203], [-1.538, 6.215, 2.203], [3.076, 3.552, 2.203], [0.0, 3.552, 2.203], [-1.538, 9.767, 2.826], [0.0, 1.776, 2.826], [0.0, 7.103, 2.826], [-3.076, 7.103, 2.826], [1.538, 4.44, 2.826], [-1.538, 4.44, 2.826], [-1.547, 9.768, 4.734], [0.005, 1.76, 4.734], [0.001, 7.117, 4.713], [-3.079, 7.112, 4.725], [1.534, 4.436, 4.722], [-1.526, 4.433, 4.706], [-0.003, 8.892, 5.364], [1.547, 0.883, 5.402], [1.545, 6.231, 5.327], [-1.537, 6.213, 5.312], [3.064, 3.553, 5.363], [0.002, 3.528, 5.347], [-1.54, 6.211, 7.172], [1.544, 6.258, 7.199], [0.028, 3.494, 7.244], [-0.006, 8.898, 7.262], [3.018, 3.556, 7.261], [1.558, 0.909, 7.345], [0.009, 5.307, 7.695], [-3.074, 5.367, 7.861], [3.05, 5.353, 7.863], [-0.027, 0.046, 7.875], [-1.49, 7.938, 7.886], [1.535, 2.66, 7.998], [0.298, 5.135, 9.473], [2.743, 5.139, 9.717], [4.369, 2.803, 9.723], [-1.292, 7.4, 9.726], [-2.982, 5.706, 9.767], [1.453, 2.938, 10.426], [-3.044, 8.379, 11.342], [-0.82, 4.286, 11.298], [1.167, 6.439, 11.412], [-0.412, 9.033, 11.469], [-0.814, 1.686, 11.975], [-1.982, 6.352, 12.821], [-4.283, 7.776, 13.47], [-1.891, 3.658, 13.471], [0.775, 4.362, 13.421], [2.219, 1.779, 13.491], [0.374, 7.728, 14.119], [-0.767, 1.728, 14.945], [-0.752, 9.7, 15.565], [1.519, 5.755, 15.558], [-2.674, 7.689, 15.527], [-1.175, 5.098, 15.529], [1.568, 3.09, 16.201], [0.367, 7.716, 16.996], [0.397, 5.027, 17.657], [-1.95, 9.09, 17.655], [-1.505, 3.049, 17.688], [-0.004, 0.45, 17.684], [-1.952, 6.377, 18.331], [1.562, 3.082, 19.18]]}}], "notes_on_the_results": {"notes": ["the search could add or remove atoms at the chemical potentials given, as if from a reservoir, and the interface energy includes what that gained; had the two crystals been their only source, with pure elements left over, the same cells would give 2.26 J/m², or less if those elements reacted in turn"]}, "run_times": ["structure search with the learned potential PET-MAD, 3 runs (72 to 137 atoms): 501 to 696 s each on 16 vCPUs (AMD EPYC).", "r²SCAN relaxation in our DFT code, 3 runs (72 to 137 atoms): 65 to 139 s each on 16 vCPUs (AMD EPYC).", "r²SCAN single point in our DFT code (72 atoms): 92 s on 16 vCPUs (AMD EPYC).", "r²SCAN single point in our DFT code, 2 runs (90 to 137 atoms): 76 to 130 s each on 16 vCPUs (AMD EPYC, Intel Xeon)."]}